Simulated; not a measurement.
{"formula": "La2Ir4ZnSi3", "space_group": "P-4m2", "property": "Bader charges", "method": {"name": "r²SCAN, with Bader's analysis of the density", "program": "our DFT code", "known_error": "In our tests on over 100 crystals, our DFT code's and VASP's mean charges of an element differed by 0.01 e in the median, and by about 0.3 e at most, in perchlorates, where our DFT code's match a calculation with all the electrons."}, "notes": ["Sites are numbered by element in the order of the structure's list, and are given only where an element's atoms differ by 0.05 e or more.", "A Bader charge is not an oxidation state: in a salt it's usually smaller, and in an alloy it also counts how the atoms share the space.", "Our own script averages the atoms' charges, and gives any maximum of the density on a bond between two like atoms of a non-metal or metalloid to those atoms.", "Electrons between the atoms, as in an electride, count as an atom's unless the density has a maximum there.", "The values leave out spin–orbit coupling."], "structure": {"cell": {"a": 4.193, "c": 10.105}, "sites": [["La", "2g", 0, 0.5, 0.2549], ["Ir", "1a", 0, 0, 0], ["Ir", "1b", 0.5, 0.5, 0], ["Ir", "2g", 0, 0.5, 0.6356], ["Zn", "1c", 0.5, 0.5, 0.5], ["Si", "1d", 0, 0, 0.5], ["Si", "2g", 0, 0.5, 0.8754]], "relaxed_in": "r²SCAN", "starting_structure": "a calculated one from the Alexandria database"}, "values": {"mean_charges_e": {"La": 1.63, "Ir": -1.5, "Zn": 0.36, "Si": 0.79}, "charges_of_unlike_sites_e": {"Ir1": -1.35, "Ir2": -1.37, "Ir3": -1.64, "Si1": 0.49, "Si2": 0.95}, "mean_basin_volumes_Å3": {"La": 19.4, "Ir": 22.8, "Zn": 12.1, "Si": 11.9}}, "ground_state": {"method": "r²SCAN", "program": "our DFT code", "energy_above_hull_meV_per_atom": 7, "magnetic_order": "none"}, "run_times": {"this_property": ["Our DFT code, r²SCAN single point with Bader charges (10 atoms, 486 k-points): 61 s on 4 vCPUs (AMD EPYC)."]}}